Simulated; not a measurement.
{"material": "HfIr₃ on 4H-SiC(0001)", "family": "contacts to silicon carbide", "design": {"semiconductor": "4H-SiC", "face": "(0001)", "contact": "HfIr3"}, "name": "HfIr₃ on 4H-SiC(0001)", "semiconductor": "4H-SiC", "semiconductor_face": "(0001)", "contact": "HfIr3", "contact_structure": "relaxed from COD 1522740", "contact_space_group": "Pm-3m", "spin": "none, so any magnetic order is left out", "terminating_element": null, "segregated_element": null, "method": "Periodic cells of alternating semiconductor and contact, each with two interfaces and its own orientation of the contact, which takes the strain. The learned potential PET-MAD chose each cell's endings and arrangement. Our DFT code then relaxed all but the semiconductor's middle in r²SCAN (PAW, 480 eV). A barrier joins r²SCAN's Fermi level to the bulk's HSE06 band edges through the electrostatic potential in that middle, with spin–orbit coupling in the valence edge. It is the named face's, and the interface energy is the mean of that face's and the opposite one's. The interface energy is against the bulk semiconductor and the strained contact, whose strain energy is the learned potential's, at the chemical potentials given, which are in the middle of any range that is left free, and against the pure element for any added atoms. That with no reservoir has each cell at the potentials that favour it least, of those that the two crystals allow. A relaxation has settled once its forces are under 0.12 eV/Å and the next step promises under 0.03 eV, or once they are under 0.35 eV/Å and two steps have gained under 0.03 eV.", "check_against_measurements": {"summary": "This method failed its comparison with measurements on such contacts. Against 8 published barriers of cleanly laid or reacted contacts on bare 6H-SiC, it was 0.39 eV off (root mean square), and 0.18 eV too high on average. Seven more, on oxygen-covered 3C-SiC, were 0.71 eV too low. Over all 15, the difference between two contacts was 0.51 eV off, which is worse than the 0.41 eV of predicting none, and had the right sign in only 12 of 23 pairs that differ by 0.2 eV or more. Most compounds, and interface energies, are unchecked. The calculated gaps are 0.11 to 0.14 eV under the measured ones in Hara's thesis (Kyoto University). So these values are this method's, and aren't known to be a real contact's.", "properties": {}}, "notes": ["on this polar face the barrier is rough, as the potential's slope in the semiconductor's middle is followed in a straight line to the face", "every interface is clean and at 0 K; the search lets the outer 3 to 4 Å of each crystal mix, which for a reactive metal can take up most or all of the contact, as that may be only 11 Å thick", "the search is short and can miss the lowest arrangement, and the barriers have no image lowering or band bending", "the k-mesh is shifted to leave out the zone's centre, so states at a band's very edge aren't sampled; a negative barrier means that the Fermi level lies in the band, and its size is rough", "VASP supplied the band edges' small steps from the k-mesh to the true extrema, and the spin–orbit shift", "the search could add or remove outer atoms, so the element that meets the contact needn't be the one that usually ends this face"], "electron_barrier_eV": 1.28, "hole_barrier_eV": 1.86, "hse06_band_gap_eV": 3.14, "interface_energy_J_per_m2": 1.29, "interface_energy_with_no_reservoir_J_per_m2": 1.93, "values_are": "means over the cells", "cells_without_a_result": 0, "barrier_standard_error_eV": 0.31, "barrier_standard_error_is": "from these cells' scatter", "chemical_potentials_against_the_elements_eV": {"Si": -0.36, "C": -0.36, "Hf": -1.7, "Ir": -0.57}, "cells": [{"contact_face": "(100)", "contact_strains_percent": [-0.7, -4.4], "area_angstrom2": 73.7, "formula": "C72Hf19Ir60Si82", "electron_barrier_eV": 1.59, "hole_barrier_eV": 1.55, "interface_energy_J_per_m2": 1.22, "rough_electron_barrier_at_the_opposite_face_eV": 0.76, "k_mesh": [6, 2, 1], "largest_force_eV_per_angstrom": 0.088, "relaxation_settled": true, "thickest_mixed_layer_angstrom": 0.7, "contact_atoms": 79, "contact_atoms_over_3.6_angstrom_from_the_semiconductors": 48, "structure_from_the_learned_potential": {"lattice_angstrom": [[0.0, 5.327, 0.0], [-13.841, -2.664, 0.0], [3.997, 1.243, 38.055]], "species": ["Ir", "Hf", "Hf", "Hf", "Ir", "Ir", "Hf", "Hf", "Ir", "Ir", "Ir", "Ir", "Ir", "Ir", "Ir", "Ir", "Ir", "Ir", "Ir", "Ir", "Si", "Si", "Si", "Si", "Si", "Si", "Si", "Si", "Si", "C", "C", "C", "C", "C", "C", "C", "C", "C", "Si", "Si", "Si", "Si", "Si", "Si", "Si", "Si", "Si", "C", "C", "C", "C", "C", "C", "C", "C", "C", "Si", "Si", "Si", "Si", "Si", "Si", "Si", "Si", "Si", "C", "C", "C", "C", "C", "C", "C", "C", "C", "Si", "Si", "Si", "Si", "Si", "Si", "Si", "Si", "Si", "C", "C", "C", "C", "C", "C", "C", "C", "C", "Si", "Si", "Si", "Si", "Si", "Si", "Si", "Si", "Si", "C", "C", "C", "C", "C", "C", "C", "C", "C", "Si", "Si", "Si", "Si", "Si", "Si", "Si", "Si", "Si", "C", "C", "C", "C", "C", "C", "C", "C", "C", "Si", "Si", "Si", "Si", "Si", "Si", "Si", "Si", "Si", "C", "C", "C", "C", "C", "C", "C", "C", "C", "Si", "Si", "Si", "Si", "Si", "Si", "Si", "Si", "Si", "C", "C", "C", "C", "C", "C", "C", "C", "C", "Si", "Si", "Si", "Si", "Si", "Si", "Si", "Si", "Si", "Ir", "Ir", "Ir", "Ir", "Ir", "Hf", "Hf", "Hf", "Hf", "Si", "Ir", "Ir", "Ir", "Ir", "Ir", "Ir", "Ir", "Ir", "Ir", "Ir", "Hf", "Hf", "Hf", "Hf", "Hf", "Ir", "Ir", "Ir", "Ir", "Ir", "Ir", "Ir", "Ir", "Ir", "Ir", "Ir", "Ir", "Ir", "Ir", "Ir", "Hf", "Hf", "Hf", "Hf", "Hf", "Ir", "Ir", "Ir", "Ir", "Ir", "Ir", "Ir", "Ir", "Ir", "Ir", "Ir", "Ir", "Ir", "Ir", "Ir"], "cartesian_positions_angstrom": [[-3.073, 1.795, -13.368], [-0.331, 1.797, -13.367], [-5.819, 1.797, -13.367], [-3.076, 4.456, -13.373], [-0.283, 4.458, -13.278], [-5.867, -0.869, -13.277], [-8.636, -0.868, -13.301], [-11.36, 1.795, -13.301], [-11.414, -0.869, -13.223], [-8.579, 1.795, -13.225], [-1.726, 0.481, -11.315], [-4.426, 0.48, -11.311], [-4.427, 3.106, -11.291], [-1.726, 3.106, -11.287], [-7.174, 0.465, -11.138], [-12.821, -2.201, -11.131], [-7.178, 3.132, -11.128], [-12.816, 0.47, -11.131], [-10.003, 3.131, -11.099], [-9.993, 0.467, -11.096], [-3.077, 1.771, -9.819], [-5.808, 1.8, -9.769], [-0.343, 1.802, -9.767], [-8.692, 1.808, -9.707], [-11.303, -0.857, -9.706], [-0.793, 4.476, -9.723], [-5.362, -0.855, -9.724], [-8.385, -0.854, -9.69], [-11.607, 1.808, -9.689], [-3.077, 1.764, -7.922], [-4.724, -0.874, -7.912], [-1.428, 4.454, -7.911], [-6.111, 1.779, -7.884], [-0.043, 1.78, -7.883], [-7.815, -0.879, -7.857], [-10.853, -0.882, -7.85], [-12.178, 1.783, -7.856], [-9.141, 1.781, -7.85], [-3.076, 3.569, -7.369], [-6.219, 3.545, -7.237], [-4.607, 0.888, -7.239], [-13.773, 0.882, -7.236], [-1.546, 0.888, -7.238], [-7.654, 0.881, -7.214], [-12.339, -1.783, -7.214], [-9.293, -1.788, -7.204], [-10.7, 0.876, -7.204], [-1.545, 0.891, -5.355], [-12.321, -1.78, -5.337], [-13.82, 0.885, -5.352], [-9.251, -1.783, -5.331], [-10.741, 0.881, -5.331], [-6.173, 3.549, -5.353], [-7.671, 0.883, -5.337], [-3.076, 3.566, -5.426], [-4.607, 0.89, -5.356], [-13.849, -0.889, -4.712], [-10.777, -0.893, -4.704], [-12.292, 1.771, -4.71], [-7.7, -0.892, -4.71], [-9.216, 1.771, -4.704], [-4.613, 4.439, -4.737], [-6.144, 1.775, -4.712], [-1.538, 4.439, -4.737], [-3.076, 1.79, -4.733], [-13.841, -0.888, -2.836], [-10.765, -0.888, -2.836], [-12.303, 1.776, -2.836], [-7.69, -0.888, -2.836], [-9.227, 1.776, -2.836], [-4.614, 4.44, -2.836], [-6.152, 1.776, -2.836], [-1.538, 4.44, -2.836], [-3.076, 1.776, -2.836], [-12.303, 0.0, -2.205], [-9.227, 0.0, -2.205], [-10.765, 2.664, -2.205], [-6.152, 0.0, -2.205], [-7.69, 2.664, -2.205], [-3.076, 0.0, -2.205], [-4.614, 2.664, -2.205], [0.0, 0.0, -2.205], [-1.538, 2.664, -2.205], [-12.303, 0.0, -0.312], [-9.227, 0.0, -0.312], [-10.765, 2.664, -0.312], [-6.152, 0.0, -0.312], [-7.69, 2.664, -0.312], [-3.076, 0.0, -0.312], [-4.614, 2.664, -0.312], [0.0, 0.0, -0.312], [-1.538, 2.664, -0.312], [-13.841, -0.888, 0.312], [-10.765, -0.888, 0.312], [-12.303, 1.776, 0.312], [-7.69, -0.888, 0.312], [-9.227, 1.776, 0.312], [-4.614, 4.44, 0.312], [-6.152, 1.776, 0.312], [-1.538, 4.44, 0.312], [-3.076, 1.776, 0.312], [-13.841, -0.888, 2.199], [-10.765, -0.888, 2.199], [-12.303, 1.776, 2.199], [-7.69, -0.888, 2.199], [-9.227, 1.776, 2.199], [-4.614, 4.44, 2.199], [-6.152, 1.776, 2.199], [-1.538, 4.44, 2.199], [-3.076, 1.776, 2.199], [-1.538, 0.888, 2.83], [-12.303, -1.776, 2.83], [-13.841, 0.888, 2.83], [-9.227, -1.776, 2.83], [-10.765, 0.888, 2.83], [-6.152, 3.552, 2.83], [-7.69, 0.888, 2.83], [-3.076, 3.552, 2.83], [-4.614, 0.888, 2.83], [-1.54, 0.884, 4.731], [-12.308, -1.764, 4.722], [-13.846, 0.886, 4.722], [-9.221, -1.778, 4.722], [-10.76, 0.899, 4.722], [-6.157, 3.552, 4.728], [-7.687, 0.884, 4.731], [-3.069, 3.552, 4.728], [-4.613, 0.89, 4.735], [-13.853, -0.887, 5.357], [-10.756, -0.88, 5.326], [-12.312, 1.784, 5.326], [-7.695, -0.891, 5.366], [-9.214, 1.777, 5.356], [-4.613, 4.432, 5.342], [-6.156, 1.78, 5.359], [-1.531, 4.437, 5.366], [-3.071, 1.78, 5.358], [-10.748, -0.878, 7.196], [-12.32, 1.785, 7.197], [-4.613, 4.413, 7.219], [-9.208, 1.785, 7.256], [-6.165, 1.781, 7.256], [-0.018, 1.785, 7.257], [-3.061, 1.782, 7.256], [-7.703, -0.884, 7.274], [-1.522, 4.444, 7.274], [-10.778, 2.664, 7.79], [-12.289, 0.001, 7.792], [-3.088, -0.007, 7.84], [-6.138, -0.007, 7.84], [-4.613, 2.633, 7.882], [-9.244, 0.02, 7.905], [-13.822, -2.644, 7.907], [-7.683, 2.682, 7.94], [-1.543, 2.683, 7.94], [-10.815, 2.626, 9.627], [-12.252, -0.036, 9.629], [-3.122, -0.036, 9.691], [-6.105, -0.036, 9.691], [-4.614, 2.559, 9.792], [-9.274, 0.052, 9.854], [-13.795, -2.611, 9.856], [-7.68, 2.719, 9.916], [-1.548, 2.719, 9.917], [-4.613, 4.334, 10.39], [-10.792, -1.016, 10.385], [-12.273, 1.65, 10.387], [-9.316, 1.915, 10.448], [-13.752, -0.747, 10.448], [-7.654, -0.709, 10.46], [-1.572, 4.619, 10.462], [-3.068, 1.657, 10.487], [-6.158, 1.657, 10.489], [-4.612, 3.402, 12.628], [-12.874, 0.361, 12.602], [-10.197, 3.022, 12.603], [-7.099, 0.31, 12.642], [-2.127, 0.305, 12.647], [-7.471, 2.949, 12.685], [-1.76, 2.946, 12.69], [-13.12, -2.324, 12.726], [-9.955, 0.338, 12.73], [-4.615, 0.385, 13.235], [-11.543, -0.974, 14.601], [-11.526, 1.691, 14.602], [-5.973, 1.757, 14.66], [-3.257, 1.755, 14.663], [-0.5, 4.336, 14.665], [-8.726, -0.99, 14.665], [-8.735, 1.682, 14.676], [-0.492, 1.681, 14.68], [-6.009, -0.962, 14.77], [-3.22, 4.364, 14.772], [-10.178, 0.358, 16.68], [-7.375, 3.03, 16.76], [-1.86, 3.029, 16.761], [-12.895, -2.306, 16.682], [-4.619, 0.388, 16.742], [-10.131, 3.023, 16.656], [-7.389, 0.37, 16.68], [-1.842, 0.369, 16.681], [-12.937, 0.359, 16.656], [-4.618, 3.045, 16.737], [-8.776, 1.699, 18.707], [-5.998, -0.957, 18.736], [-0.46, 4.372, 18.7], [-11.53, -0.968, 18.688], [-3.234, 1.699, 18.731], [-11.531, 1.696, 18.688], [-8.765, -0.953, 18.702], [-3.237, 4.371, 18.733], [-0.449, 1.7, 18.706], [-6.002, 1.7, 18.735], [-10.147, 0.372, 20.716], [-7.389, 3.038, 20.732], [-1.853, 3.038, 20.72], [-12.917, -2.291, 20.702], [-4.622, 0.373, 20.751], [-10.141, 3.036, 20.721], [-7.383, 0.373, 20.75], [-1.854, 0.373, 20.731], [-12.916, 0.373, 20.718], [-4.626, 3.035, 20.757], [-8.759, 1.707, 22.754], [-6.002, -0.959, 22.784], [-0.468, 4.372, 22.714], [-11.525, -0.964, 22.714], [-3.238, 1.703, 22.756], [-11.524, 1.709, 22.714], [-8.758, -0.961, 22.755], [-3.237, 4.37, 22.757], [-0.466, 1.701, 22.716], [-6.001, 1.706, 22.783]]}, "structure_relaxed_in_r2scan": {"lattice_angstrom": [[0.0, 5.327, 0.0], [-13.841, -2.664, 0.0], [3.998, 1.216, 38.107]], "species": ["Ir", "Hf", "Hf", "Hf", "Ir", "Ir", "Hf", "Hf", "Ir", "Ir", "Ir", "Ir", "Ir", "Ir", "Ir", "Ir", "Ir", "Ir", "Ir", "Ir", "Si", "Si", "Si", "Si", "Si", "Si", "Si", "Si", "Si", "C", "C", "C", "C", "C", "C", "C", "C", "C", "Si", "Si", "Si", "Si", "Si", "Si", "Si", "Si", "Si", "C", "C", "C", "C", "C", "C", "C", "C", "C", "Si", "Si", "Si", "Si", "Si", "Si", "Si", "Si", "Si", "C", "C", "C", "C", "C", "C", "C", "C", "C", "Si", "Si", "Si", "Si", "Si", "Si", "Si", "Si", "Si", "C", "C", "C", "C", "C", "C", "C", "C", "C", "Si", "Si", "Si", "Si", "Si", "Si", "Si", "Si", "Si", "C", "C", "C", "C", "C", "C", "C", "C", "C", "Si", "Si", "Si", "Si", "Si", "Si", "Si", "Si", "Si", "C", "C", "C", "C", "C", "C", "C", "C", "C", "Si", "Si", "Si", "Si", "Si", "Si", "Si", "Si", "Si", "C", "C", "C", "C", "C", "C", "C", "C", "C", "Si", "Si", "Si", "Si", "Si", "Si", "Si", "Si", "Si", "C", "C", "C", "C", "C", "C", "C", "C", "C", "Si", "Si", "Si", "Si", "Si", "Si", "Si", "Si", "Si", "Ir", "Ir", "Ir", "Ir", "Ir", "Hf", "Hf", "Hf", "Hf", "Si", "Ir", "Ir", "Ir", "Ir", "Ir", "Ir", "Ir", "Ir", "Ir", "Ir", "Hf", "Hf", "Hf", "Hf", "Hf", "Ir", "Ir", "Ir", "Ir", "Ir", "Ir", "Ir", "Ir", "Ir", "Ir", "Ir", "Ir", "Ir", "Ir", "Ir", "Hf", "Hf", "Hf", "Hf", "Hf", "Ir", "Ir", "Ir", "Ir", "Ir", "Ir", "Ir", "Ir", "Ir", "Ir", "Ir", "Ir", "Ir", "Ir", "Ir"], "cartesian_positions_angstrom": [[-3.075, 1.796, -13.364], [-0.334, 1.8, -13.366], [-5.818, 1.799, -13.367], [-3.075, 4.457, -13.376], [-0.281, 4.461, -13.28], [-5.87, -0.868, -13.28], [-8.635, -0.862, -13.328], [-11.36, 1.798, -13.326], [-11.413, -0.866, -13.229], [-8.581, 1.801, -13.23], [-1.722, 0.478, -11.318], [-4.43, 0.48, -11.317], [-4.427, 3.109, -11.294], [-1.724, 3.108, -11.291], [-7.183, 0.471, -11.142], [-12.812, -2.195, -11.137], [-7.183, 3.136, -11.134], [-12.808, 0.469, -11.135], [-9.998, 3.137, -11.104], [-9.994, 0.473, -11.098], [-3.076, 1.766, -9.84], [-5.826, 1.8, -9.781], [-0.326, 1.801, -9.78], [-8.722, 1.811, -9.704], [-11.272, -0.858, -9.704], [-0.827, 4.473, -9.727], [-5.324, -0.854, -9.728], [-8.352, -0.853, -9.692], [-11.64, 1.808, -9.692], [-3.075, 1.756, -7.933], [-4.726, -0.872, -7.904], [-1.428, 4.451, -7.904], [-6.113, 1.779, -7.89], [-0.041, 1.779, -7.888], [-7.818, -0.878, -7.851], [-10.853, -0.879, -7.842], [-12.174, 1.785, -7.849], [-9.141, 1.787, -7.842], [-3.078, 3.558, -7.377], [-6.219, 3.542, -7.238], [-4.611, 0.893, -7.247], [-13.774, 0.878, -7.239], [-1.541, 0.889, -7.247], [-7.657, 0.882, -7.215], [-12.338, -1.782, -7.216], [-9.292, -1.784, -7.199], [-10.7, 0.878, -7.199], [-1.545, 0.892, -5.355], [-12.323, -1.78, -5.332], [-13.819, 0.883, -5.348], [-9.253, -1.783, -5.321], [-10.741, 0.88, -5.322], [-6.175, 3.548, -5.348], [-7.67, 0.884, -5.332], [-3.075, 3.563, -5.422], [-4.607, 0.891, -5.354], [-13.849, -0.891, -4.716], [-10.778, -0.894, -4.706], [-12.295, 1.772, -4.713], [-7.699, -0.891, -4.714], [-9.216, 1.77, -4.706], [-4.612, 4.44, -4.743], [-6.144, 1.774, -4.716], [-1.539, 4.44, -4.743], [-3.076, 1.787, -4.74], [-13.841, -0.888, -2.836], [-10.765, -0.888, -2.836], [-12.303, 1.776, -2.836], [-7.69, -0.888, -2.836], [-9.227, 1.776, -2.836], [-4.614, 4.44, -2.836], [-6.152, 1.776, -2.836], [-1.538, 4.44, -2.836], [-3.076, 1.776, -2.836], [-12.303, 0.0, -2.205], [-9.227, 0.0, -2.205], [-10.765, 2.664, -2.205], [-6.152, 0.0, -2.205], [-7.69, 2.664, -2.205], [-3.076, 0.0, -2.205], [-4.614, 2.664, -2.205], [0.0, 0.0, -2.205], [-1.538, 2.664, -2.205], [-12.303, 0.0, -0.312], [-9.227, 0.0, -0.312], [-10.765, 2.664, -0.312], [-6.152, 0.0, -0.312], [-7.69, 2.664, -0.312], [-3.076, 0.0, -0.312], [-4.614, 2.664, -0.312], [0.0, 0.0, -0.312], [-1.538, 2.664, -0.312], [-13.841, -0.888, 0.312], [-10.765, -0.888, 0.312], [-12.303, 1.776, 0.312], [-7.69, -0.888, 0.312], [-9.227, 1.776, 0.312], [-4.614, 4.44, 0.312], [-6.152, 1.776, 0.312], [-1.538, 4.44, 0.312], [-3.076, 1.776, 0.312], [-13.841, -0.888, 2.199], [-10.765, -0.888, 2.199], [-12.303, 1.776, 2.199], [-7.69, -0.888, 2.199], [-9.227, 1.776, 2.199], [-4.614, 4.44, 2.199], [-6.152, 1.776, 2.199], [-1.538, 4.44, 2.199], [-3.076, 1.776, 2.199], [-1.538, 0.888, 2.83], [-12.303, -1.776, 2.83], [-13.841, 0.888, 2.83], [-9.227, -1.776, 2.83], [-10.765, 0.888, 2.83], [-6.152, 3.552, 2.83], [-7.69, 0.888, 2.83], [-3.076, 3.552, 2.83], [-4.614, 0.888, 2.83], [-1.543, 0.89, 4.725], [-12.308, -1.76, 4.715], [-13.845, 0.892, 4.712], [-9.222, -1.772, 4.712], [-10.761, 0.904, 4.715], [-6.157, 3.559, 4.72], [-7.684, 0.89, 4.725], [-3.07, 3.559, 4.72], [-4.613, 0.897, 4.734], [-13.854, -0.88, 5.353], [-10.755, -0.875, 5.326], [-12.313, 1.79, 5.326], [-7.697, -0.883, 5.362], [-9.214, 1.784, 5.353], [-4.613, 4.435, 5.343], [-6.155, 1.792, 5.36], [-1.529, 4.444, 5.362], [-3.072, 1.792, 5.36], [-10.749, -0.868, 7.187], [-12.32, 1.796, 7.187], [-4.613, 4.429, 7.215], [-9.212, 1.8, 7.243], [-6.161, 1.803, 7.252], [-0.014, 1.8, 7.242], [-3.066, 1.803, 7.252], [-7.704, -0.869, 7.26], [-1.524, 4.458, 7.26], [-10.782, 2.677, 7.79], [-12.286, 0.014, 7.789], [-3.087, 0.013, 7.831], [-6.14, 0.013, 7.83], [-4.614, 2.655, 7.897], [-9.249, 0.036, 7.901], [-13.819, -2.627, 7.901], [-7.689, 2.699, 7.934], [-1.538, 2.698, 7.934], [-10.822, 2.65, 9.62], [-12.246, -0.014, 9.619], [-3.117, -0.008, 9.668], [-6.111, -0.008, 9.667], [-4.613, 2.588, 9.85], [-9.266, 0.066, 9.835], [-13.803, -2.597, 9.835], [-7.693, 2.734, 9.885], [-1.534, 2.735, 9.884], [-4.614, 4.412, 10.372], [-10.798, -0.99, 10.38], [-12.272, 1.674, 10.379], [-9.323, 1.934, 10.443], [-13.746, -0.73, 10.443], [-7.655, -0.705, 10.448], [-1.572, 4.622, 10.448], [-3.037, 1.677, 10.474], [-6.189, 1.677, 10.474], [-4.619, 3.466, 12.536], [-12.841, 0.317, 12.589], [-10.229, 2.983, 12.59], [-7.057, 0.263, 12.608], [-2.167, 0.266, 12.61], [-7.498, 2.915, 12.688], [-1.732, 2.918, 12.689], [-13.164, -2.359, 12.709], [-9.906, 0.306, 12.709], [-4.613, 0.37, 13.272], [-11.533, -1.016, 14.61], [-11.535, 1.647, 14.61], [-5.985, 1.72, 14.676], [-3.246, 1.72, 14.673], [-0.488, 4.315, 14.671], [-8.74, -1.01, 14.668], [-8.742, 1.653, 14.684], [-0.49, 1.652, 14.683], [-6.008, -1.006, 14.772], [-3.221, 4.321, 14.771], [-10.174, 0.334, 16.693], [-7.386, 3.008, 16.768], [-1.846, 3.008, 16.77], [-12.894, -2.33, 16.693], [-4.614, 0.356, 16.759], [-10.144, 2.998, 16.667], [-7.38, 0.344, 16.689], [-1.845, 0.344, 16.688], [-12.927, 0.334, 16.668], [-4.618, 3.012, 16.739], [-8.774, 1.676, 18.722], [-6.003, -0.98, 18.753], [-0.457, 4.347, 18.722], [-11.53, -0.991, 18.708], [-3.23, 1.677, 18.743], [-11.534, 1.673, 18.706], [-8.769, -0.98, 18.721], [-3.235, 4.345, 18.748], [-0.454, 1.673, 18.718], [-6.006, 1.676, 18.744], [-10.146, 0.348, 20.742], [-7.389, 3.013, 20.754], [-1.847, 3.013, 20.745], [-12.914, -2.315, 20.735], [-4.617, 0.35, 20.767], [-10.14, 3.013, 20.75], [-7.378, 0.35, 20.774], [-1.856, 0.35, 20.758], [-12.914, 0.348, 20.741], [-4.626, 3.012, 20.778], [-8.76, 1.684, 22.786], [-6.0, -0.982, 22.81], [-0.471, 4.349, 22.756], [-11.525, -0.984, 22.757], [-3.237, 1.681, 22.787], [-11.521, 1.684, 22.753], [-8.76, -0.982, 22.786], [-3.242, 4.346, 22.787], [-0.47, 1.68, 22.756], [-6.002, 1.682, 22.81]]}}, {"contact_face": "(110)", "contact_strains_percent": [4.0, -4.4], "area_angstrom2": 65.5, "formula": "C64Hf12Ir40Si74", "electron_barrier_eV": 0.97, "hole_barrier_eV": 2.17, "interface_energy_J_per_m2": 1.35, "rough_electron_barrier_at_the_opposite_face_eV": 1.78, "k_mesh": [6, 2, 1], "largest_force_eV_per_angstrom": 0.108, "relaxation_settled": true, "thickest_mixed_layer_angstrom": 0.6, "contact_atoms": 52, "contact_atoms_over_3.6_angstrom_from_the_semiconductors": 26, "structure_from_the_learned_potential": {"lattice_angstrom": [[0.0, 5.327, 0.0], [-12.303, 0.0, 0.0], [-3.554, 2.237, 34.548]], "species": ["Ir", "Ir", "Ir", "Ir", "Ir", "Ir", "Hf", "Hf", "Ir", "Hf", "Ir", "Ir", "Ir", "Ir", "Ir", "Ir", "Ir", "Ir", "Si", "Si", "Si", "Si", "Si", "Si", "Si", "Si", "C", "C", "C", "C", "C", "C", "C", "C", "Si", "Si", "Si", "Si", "Si", "Si", "Si", "Si", "C", "C", "C", "C", "C", "C", "C", "C", "Si", "Si", "Si", "Si", "Si", "Si", "Si", "Si", "C", "C", "C", "C", "C", "C", "C", "C", "Si", "Si", "Si", "Si", "Si", "Si", "Si", "Si", "C", "C", "C", "C", "C", "C", "C", "C", "Si", "Si", "Si", "Si", "Si", "Si", "Si", "Si", "C", "C", "C", "C", "C", "C", "C", "C", "Si", "Si", "Si", "Si", "Si", "Si", "Si", "Si", "C", "C", "C", "C", "C", "C", "C", "C", "Si", "Si", "Si", "Si", "Si", "Si", "Si", "Si", "C", "C", "C", "C", "C", "C", "C", "C", "Si", "Si", "Si", "Si", "Si", "Si", "Si", "Si", "C", "C", "C", "C", "C", "C", "C", "C", "Si", "Si", "Si", "Si", "Si", "Si", "Si", "Si", "Ir", "Ir", "Ir", "Ir", "Si", "Si", "Ir", "Ir", "Ir", "Hf", "Hf", "Hf", "Ir", "Ir", "Ir", "Ir", "Ir", "Ir", "Hf", "Hf", "Hf", "Ir", "Ir", "Ir", "Ir", "Ir", "Ir", "Ir", "Ir", "Ir", "Hf", "Hf", "Hf", "Ir", "Ir", "Ir"], "cartesian_positions_angstrom": [[-12.051, 0.458, -14.062], [-7.941, 3.123, -14.043], [-12.053, 3.101, -14.051], [-7.942, 0.471, -14.018], [-3.888, 3.123, -13.981], [-3.885, 0.468, -13.991], [-9.992, 4.409, -12.807], [-1.78, 4.484, -12.784], [-10.032, 1.745, -12.699], [-5.946, 4.469, -12.643], [-5.942, 1.817, -12.663], [-1.765, 1.8, -12.603], [-7.9, 2.938, -11.247], [-12.135, 0.308, -11.236], [-4.074, 0.725, -11.186], [-3.526, 3.363, -11.136], [-11.705, 2.982, -11.06], [-8.367, 0.35, -11.04], [-6.225, 1.519, -10.082], [-1.432, 4.193, -9.957], [-9.631, 2.02, -9.895], [-10.435, 4.651, -9.867], [-4.816, 4.496, -9.609], [-2.826, 1.785, -9.584], [-7.19, 4.354, -9.586], [-0.504, 1.699, -9.544], [-6.16, 1.755, -8.011], [-1.526, 4.423, -7.967], [-9.306, 1.826, -7.954], [-10.704, 4.488, -7.942], [-7.652, 4.413, -7.801], [-4.587, 4.439, -7.773], [-0.036, 1.753, -7.768], [-3.101, 1.77, -7.755], [-7.717, 0.91, -7.337], [-12.274, 3.572, -7.298], [-9.219, 3.566, -7.257], [-10.772, 0.905, -7.245], [-4.652, 0.896, -7.229], [-3.047, 3.557, -7.222], [-6.125, 3.507, -7.219], [-1.565, 0.851, -7.188], [-12.291, 3.566, -5.378], [-1.545, 0.868, -5.316], [-9.23, 3.555, -5.36], [-10.76, 0.89, -5.352], [-6.144, 3.529, -5.336], [-7.701, 0.902, -5.399], [-3.058, 3.556, -5.333], [-4.636, 0.891, -5.336], [-10.76, 4.444, -4.726], [-12.301, 1.78, -4.732], [-7.688, 4.445, -4.743], [-9.226, 1.781, -4.731], [-4.611, 4.436, -4.72], [-6.168, 1.768, -4.717], [-1.526, 4.431, -4.708], [-3.084, 1.773, -4.717], [-10.765, 4.44, -2.836], [-12.303, 1.776, -2.836], [-7.69, 4.44, -2.836], [-9.227, 1.776, -2.836], [-4.614, 4.44, -2.836], [-6.152, 1.776, -2.836], [-1.538, 4.44, -2.836], [-3.076, 1.776, -2.836], [-9.227, 5.327, -2.205], [-10.765, 2.664, -2.205], [-6.152, 5.327, -2.205], [-7.69, 2.664, -2.205], [-3.076, 5.327, -2.205], [-4.614, 2.664, -2.205], [0.0, 0.0, -2.205], [-1.538, 2.664, -2.205], [-9.227, 5.327, -0.312], [-10.765, 2.664, -0.312], [-6.152, 5.327, -0.312], [-7.69, 2.664, -0.312], [-3.076, 5.327, -0.312], [-4.614, 2.664, -0.312], [0.0, 0.0, -0.312], [-1.538, 2.664, -0.312], [-10.765, 4.44, 0.312], [-12.303, 1.776, 0.312], [-7.69, 4.44, 0.312], [-9.227, 1.776, 0.312], [-4.614, 4.44, 0.312], [-6.152, 1.776, 0.312], [-1.538, 4.44, 0.312], [-3.076, 1.776, 0.312], [-10.765, 4.44, 2.199], [-12.303, 1.776, 2.199], [-7.69, 4.44, 2.199], [-9.227, 1.776, 2.199], [-4.614, 4.44, 2.199], [-6.152, 1.776, 2.199], [-1.538, 4.44, 2.199], [-3.076, 1.776, 2.199], [-12.303, 3.552, 2.83], [-1.538, 0.888, 2.83], [-9.227, 3.552, 2.83], [-10.765, 0.888, 2.83], [-6.152, 3.552, 2.83], [-7.69, 0.888, 2.83], [-3.076, 3.552, 2.83], [-4.614, 0.888, 2.83], [-12.299, 3.553, 4.734], [-1.534, 0.89, 4.728], [-9.227, 3.552, 4.735], [-10.762, 0.888, 4.736], [-6.154, 3.555, 4.729], [-7.693, 0.886, 4.733], [-3.074, 3.553, 4.728], [-4.616, 0.893, 4.726], [-10.762, 4.439, 5.357], [-12.298, 1.776, 5.349], [-7.692, 4.438, 5.354], [-9.226, 1.778, 5.354], [-4.613, 4.444, 5.335], [-6.159, 1.779, 5.34], [-1.535, 4.442, 5.34], [-3.074, 1.774, 5.338], [-4.611, 4.446, 7.228], [-6.164, 1.782, 7.234], [-3.076, 1.77, 7.234], [-1.536, 4.441, 7.238], [-7.69, 4.439, 7.26], [-12.296, 1.777, 7.253], [-9.225, 1.779, 7.263], [-10.759, 4.441, 7.267], [-4.621, 2.666, 7.824], [-3.072, 5.32, 7.856], [-6.148, 0.01, 7.848], [-1.54, 2.668, 7.85], [-12.306, 5.325, 7.866], [-7.694, 2.665, 7.891], [-10.757, 2.662, 7.884], [-9.22, 0.011, 7.892], [-4.627, 2.677, 9.709], [-6.142, 0.027, 9.752], [-1.553, 2.671, 9.75], [-3.07, 0.011, 9.751], [-7.722, 2.656, 9.797], [-9.212, 0.014, 9.807], [-0.023, 5.308, 9.779], [-10.746, 2.645, 9.808], [-3.094, 1.807, 10.319], [-4.642, 4.426, 10.346], [-6.109, 1.795, 10.38], [-0.048, 1.762, 10.35], [-10.736, 4.428, 10.386], [-7.663, 4.478, 10.384], [-1.524, 4.409, 10.476], [-9.264, 1.75, 10.578], [-3.232, 5.132, 12.089], [-7.405, 2.803, 12.113], [-11.501, 2.739, 12.26], [-11.629, 0.095, 12.274], [-3.28, 2.361, 12.631], [-7.412, 0.339, 12.665], [-9.478, 1.345, 13.339], [-5.337, 1.34, 13.392], [-1.288, 1.409, 13.546], [-1.196, 4.052, 13.654], [-5.34, 4.009, 13.654], [-9.53, 4.032, 13.649], [-7.422, 2.674, 14.841], [-3.312, 5.369, 14.878], [-11.508, 2.691, 14.973], [-11.481, 0.053, 14.968], [-7.429, 5.327, 15.024], [-3.323, 2.718, 15.041], [-1.262, 1.358, 16.328], [-5.374, 1.362, 16.304], [-9.46, 1.368, 16.344], [-1.247, 4.029, 16.355], [-5.38, 4.026, 16.353], [-9.456, 4.022, 16.337], [-11.503, 2.687, 17.738], [-3.327, 2.697, 17.751], [-7.412, 2.691, 17.697], [-11.493, 5.358, 17.717], [-3.328, 5.359, 17.703], [-7.418, 5.363, 17.779], [-1.254, 4.035, 19.11], [-5.388, 4.027, 19.172], [-9.456, 4.019, 19.108], [-1.253, 1.367, 19.074], [-5.371, 1.363, 19.083], [-9.453, 1.359, 19.161]]}, "structure_relaxed_in_r2scan": {"lattice_angstrom": [[0.0, 5.327, 0.0], [-12.303, 0.0, 0.0], [-3.559, 2.21, 34.558]], "species": ["Ir", "Ir", "Ir", "Ir", "Ir", "Ir", "Hf", "Hf", "Ir", "Hf", "Ir", "Ir", "Ir", "Ir", "Ir", "Ir", "Ir", "Ir", "Si", "Si", "Si", "Si", "Si", "Si", "Si", "Si", "C", "C", "C", "C", "C", "C", "C", "C", "Si", "Si", "Si", "Si", "Si", "Si", "Si", "Si", "C", "C", "C", "C", "C", "C", "C", "C", "Si", "Si", "Si", "Si", "Si", "Si", "Si", "Si", "C", "C", "C", "C", "C", "C", "C", "C", "Si", "Si", "Si", "Si", "Si", "Si", "Si", "Si", "C", "C", "C", "C", "C", "C", "C", "C", "Si", "Si", "Si", "Si", "Si", "Si", "Si", "Si", "C", "C", "C", "C", "C", "C", "C", "C", "Si", "Si", "Si", "Si", "Si", "Si", "Si", "Si", "C", "C", "C", "C", "C", "C", "C", "C", "Si", "Si", "Si", "Si", "Si", "Si", "Si", "Si", "C", "C", "C", "C", "C", "C", "C", "C", "Si", "Si", "Si", "Si", "Si", "Si", "Si", "Si", "C", "C", "C", "C", "C", "C", "C", "C", "Si", "Si", "Si", "Si", "Si", "Si", "Si", "Si", "Ir", "Ir", "Ir", "Ir", "Si", "Si", "Ir", "Ir", "Ir", "Hf", "Hf", "Hf", "Ir", "Ir", "Ir", "Ir", "Ir", "Ir", "Hf", "Hf", "Hf", "Ir", "Ir", "Ir", "Ir", "Ir", "Ir", "Ir", "Ir", "Ir", "Hf", "Hf", "Hf", "Ir", "Ir", "Ir"], "cartesian_positions_angstrom": [[-12.058, 0.462, -14.078], [-7.966, 3.125, -14.054], [-12.082, 3.116, -14.051], [-7.961, 0.451, -14.042], [-3.9, 3.135, -13.962], [-3.895, 0.474, -13.99], [-9.994, 4.418, -12.802], [-1.786, 4.501, -12.761], [-10.056, 1.758, -12.699], [-5.955, 4.447, -12.658], [-6.001, 1.788, -12.641], [-1.772, 1.811, -12.625], [-7.917, 2.973, -11.241], [-12.148, 0.318, -11.245], [-4.102, 0.72, -11.19], [-3.525, 3.354, -11.131], [-11.704, 2.999, -11.079], [-8.39, 0.382, -11.049], [-6.238, 1.502, -10.053], [-1.45, 4.135, -9.955], [-9.605, 2.037, -9.865], [-10.448, 4.664, -9.879], [-4.831, 4.493, -9.62], [-2.837, 1.767, -9.592], [-7.213, 4.386, -9.593], [-0.468, 1.699, -9.547], [-6.158, 1.762, -8.002], [-1.526, 4.416, -7.973], [-9.296, 1.828, -7.942], [-10.702, 4.484, -7.95], [-7.651, 4.422, -7.796], [-4.588, 4.442, -7.781], [-0.032, 1.752, -7.766], [-3.096, 1.766, -7.762], [-7.711, 0.912, -7.324], [-12.274, 3.568, -7.301], [-9.217, 3.569, -7.255], [-10.765, 0.901, -7.245], [-4.648, 0.894, -7.232], [-3.05, 3.553, -7.23], [-6.127, 3.519, -7.217], [-1.561, 0.85, -7.191], [-12.29, 3.566, -5.377], [-1.545, 0.866, -5.316], [-9.229, 3.555, -5.354], [-10.758, 0.887, -5.349], [-6.142, 3.531, -5.33], [-7.698, 0.903, -5.388], [-3.057, 3.555, -5.335], [-4.634, 0.891, -5.335], [-10.759, 4.443, -4.728], [-12.299, 1.778, -4.738], [-7.688, 4.445, -4.744], [-9.226, 1.78, -4.733], [-4.608, 4.437, -4.725], [-6.163, 1.77, -4.719], [-1.527, 4.43, -4.714], [-3.084, 1.773, -4.723], [-10.765, 4.44, -2.836], [-12.303, 1.776, -2.836], [-7.69, 4.44, -2.836], [-9.227, 1.776, -2.836], [-4.614, 4.44, -2.836], [-6.152, 1.776, -2.836], [-1.538, 4.44, -2.836], [-3.076, 1.776, -2.836], [-9.227, 5.327, -2.205], [-10.765, 2.664, -2.205], [-6.152, 5.327, -2.205], [-7.69, 2.664, -2.205], [-3.076, 5.327, -2.205], [-4.614, 2.664, -2.205], [0.0, 0.0, -2.205], [-1.538, 2.664, -2.205], [-9.227, 5.327, -0.312], [-10.765, 2.664, -0.312], [-6.152, 5.327, -0.312], [-7.69, 2.664, -0.312], [-3.076, 5.327, -0.312], [-4.614, 2.664, -0.312], [0.0, 0.0, -0.312], [-1.538, 2.664, -0.312], [-10.765, 4.44, 0.312], [-12.303, 1.776, 0.312], [-7.69, 4.44, 0.312], [-9.227, 1.776, 0.312], [-4.614, 4.44, 0.312], [-6.152, 1.776, 0.312], [-1.538, 4.44, 0.312], [-3.076, 1.776, 0.312], [-10.765, 4.44, 2.199], [-12.303, 1.776, 2.199], [-7.69, 4.44, 2.199], [-9.227, 1.776, 2.199], [-4.614, 4.44, 2.199], [-6.152, 1.776, 2.199], [-1.538, 4.44, 2.199], [-3.076, 1.776, 2.199], [-12.303, 3.552, 2.83], [-1.538, 0.888, 2.83], [-9.227, 3.552, 2.83], [-10.765, 0.888, 2.83], [-6.152, 3.552, 2.83], [-7.69, 0.888, 2.83], [-3.076, 3.552, 2.83], [-4.614, 0.888, 2.83], [-12.297, 3.557, 4.731], [-1.532, 0.894, 4.725], [-9.224, 3.555, 4.733], [-10.76, 0.891, 4.732], [-6.149, 3.557, 4.726], [-7.689, 0.889, 4.728], [-3.072, 3.558, 4.725], [-4.612, 0.896, 4.722], [-10.759, 4.444, 5.357], [-12.296, 1.781, 5.349], [-7.686, 4.442, 5.353], [-9.221, 1.779, 5.352], [-4.61, 4.45, 5.338], [-6.154, 1.782, 5.34], [-1.533, 4.448, 5.341], [-3.072, 1.78, 5.339], [-4.606, 4.456, 7.226], [-6.156, 1.786, 7.228], [-3.072, 1.785, 7.227], [-1.532, 4.452, 7.233], [-7.68, 4.444, 7.252], [-12.293, 1.787, 7.246], [-9.216, 1.781, 7.251], [-10.756, 4.449, 7.261], [-4.618, 2.677, 7.832], [-3.067, 5.337, 7.856], [-6.14, 0.017, 7.862], [-1.536, 2.682, 7.855], [-12.303, 5.336, 7.865], [-7.686, 2.67, 7.882], [-10.746, 2.668, 7.874], [-9.21, 0.012, 7.894], [-4.622, 2.697, 9.704], [-6.131, 0.038, 9.765], [-1.543, 2.692, 9.741], [-3.065, 0.044, 9.754], [-7.71, 2.659, 9.784], [-9.2, 0.01, 9.797], [-0.022, 5.332, 9.774], [-10.73, 2.655, 9.787], [-3.088, 1.841, 10.332], [-4.621, 4.443, 10.372], [-6.104, 1.816, 10.38], [-0.026, 1.792, 10.337], [-10.735, 4.437, 10.377], [-7.654, 4.475, 10.401], [-1.535, 4.432, 10.489], [-9.248, 1.75, 10.56], [-3.258, 5.084, 12.171], [-7.409, 2.784, 12.118], [-11.619, 2.709, 12.329], [-11.648, 0.017, 12.285], [-3.278, 2.287, 12.626], [-7.423, 0.379, 12.704], [-9.542, 1.338, 13.29], [-5.332, 1.317, 13.447], [-1.306, 1.356, 13.599], [-1.243, 4.008, 13.698], [-5.369, 3.976, 13.643], [-9.532, 4.011, 13.672], [-7.458, 2.648, 14.875], [-3.339, 5.319, 14.925], [-11.511, 2.662, 15.031], [-11.503, 0.015, 14.992], [-7.448, 5.307, 15.02], [-3.341, 2.672, 15.049], [-1.293, 1.327, 16.361], [-5.394, 1.332, 16.339], [-9.467, 1.346, 16.374], [-1.278, 3.992, 16.377], [-5.409, 3.994, 16.352], [-9.462, 4.009, 16.356], [-11.513, 2.67, 17.758], [-3.354, 2.674, 17.771], [-7.432, 2.669, 17.736], [-11.518, 5.332, 17.736], [-3.347, 5.334, 17.727], [-7.431, 5.333, 17.796], [-1.276, 4.004, 19.144], [-5.406, 4.007, 19.193], [-9.463, 3.999, 19.153], [-1.274, 1.337, 19.084], [-5.399, 1.342, 19.104], [-9.47, 1.336, 19.15]]}}], "notes_on_the_results": {"notes": ["the search could add or remove atoms at the chemical potentials given, as if from a reservoir, and the interface energy includes what that gained; had the two crystals been their only source, with pure elements left over, the same cells would give 1.93 J/m², or less if those elements reacted in turn"]}, "run_times": ["structure search with the learned potential PET-MAD, 3 runs (80 to 233 atoms): 448 to 1,245 s each on 16 vCPUs (AMD EPYC).", "r²SCAN relaxation in our DFT code, 2 runs (190 to 233 atoms): 445 s each on 16 vCPUs (AMD EPYC, Intel Xeon).", "r²SCAN single point in our DFT code (233 atoms): 1,592 s on 16 vCPUs (AMD EPYC).", "r²SCAN single point in our DFT code (190 atoms): 145 s on 16 vCPUs (AMD EPYC)."]}